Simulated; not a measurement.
{"formula": "Cs2TaCl6", "space_group": "Fm-3m", "property": "Bader charges", "method": {"name": "r²SCAN+rVV10, with Bader's analysis of the density", "program": "our DFT code", "known_error": "In our tests on over 100 crystals, our DFT code's and VASP's mean charges of an element differed by 0.01 e in the median, and by about 0.3 e at most, in perchlorates, where our DFT code's match a calculation with all the electrons."}, "notes": ["A Bader charge is not an oxidation state: in a salt it's usually smaller, and in an alloy it also counts how the atoms share the space.", "Our own script averages the atoms' charges, and gives any maximum of the density on a bond between two like atoms of a non-metal or metalloid to those atoms.", "The values leave out spin–orbit coupling.", "The remaining notes are on the crystal's structure and ground state.", "Without a U, the gap in r²SCAN+rVV10 of a compound with moments on an open d shell can be several times too narrow.", "The magnetic orders were compared without spin–orbit coupling, which is strong on Ta, and can change which is lowest.", "r²SCAN+rVV10 can choose the wrong magnetic order, or give one to a crystal that really has none."], "caution": "The crystal's structure or ground state is in some doubt; see the notes after the results.", "structure": {"cell": {"a": 10.217}, "sites": [["Cs", "8c", 0.25, 0.25, 0.25], ["Ta", "4a", 0, 0, 0], ["Cl", "24e", 0.2365, 0, 0]], "relaxed_in": "r²SCAN+rVV10", "starting_structure": "a measured one from the Crystallography Open Database"}, "values": {"mean_charges_e": {"Cs": 0.88, "Ta": 2.3, "Cl": -0.68}, "mean_basin_volumes_Å3": {"Cs": 35.3, "Ta": 12.1, "Cl": 30.5}}, "ground_state": {"method": "r²SCAN+rVV10", "program": "our DFT code", "energy_above_hull_meV_per_atom": 0, "magnetic_order": "ferromagnetic"}, "notes_on_the_results": {"notes": ["The remaining notes are on the crystal's structure and ground state.", "A distortion to a lower symmetry strains the crystal by up to 0.8% and shifts atoms by up to 0.03 Å, which is averaged out in the structure that is given."]}, "run_times": {"this_property": ["Our DFT code, r²SCAN+rVV10 single point with Bader charges (9 atoms, 175 k-points, spin-polarised): 73 s on 4 vCPUs (AMD EPYC)."]}}